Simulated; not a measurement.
{"step": "MoHCp(CO)3* + O* → MoHCp(CO)2* + CO2*", "covered_by": "O*, 20 in the cell, or 11.4 a nm²", "abbreviations": {"Cp": "cyclopentadienyl, C5H5"}, "face": "Mo(110)", "about": "Part of a network of reactions for the thermal atomic layer deposition of Mo on itself. The slab was cut from the crystal at rev-vdW-DF2's lattice (a = 3.149 Å), and is 6.7 Å thick, with its lowest 50% of atoms held. In rev-vdW-DF2's tests of this slab with Cl, CO and an adatom, a finer k-mesh than the energies' moved an energy of adsorption by up to 0.03 eV (1.5%), a wider cell (where the site was the same) by 0.02 eV (0.8%), and more held layers by 0.02 eV (0.9%), where the percentages are of those energies' mean size. ", "method": "Plane-wave PAW DFT in our DFT code. rev-vdW-DF2 made the structures and vibrations, from starts that learned potentials proposed, and r²SCAN+rVV10, optB88-vdW and RPBE are single points on those structures. optB88-vdW is close kin to rev-vdW-DF2, so their agreement shows little. RPBE has no dispersion, so it binds large fragments too weakly, to the slab and to each other. A star marks what is adsorbed. Energies are electronic, with no zero-point energy unless they say so. PET-MAD ran with D3 dispersion. The slab is Mo100, with its lowest 50 atoms held, in a cell of 1.75 nm² by 25 Å, with a dipole correction. Its k-mesh is 2×2 shifted for structures and 3×3 for energies, which are extrapolated from a Gaussian smearing of 0.2 eV. Each energy had a search for lower electronic states. rev-vdW-DF2's also tested for a magnet, and the other methods have spin only where it found one. In a bond or a structure the slab's atoms are marked (s) and the layer's (l), and z is from the slab's highest atom under the layer alone. Atoms count as bonded within 1.22 times the sum of their covalent radii plus 0.1 Å, and hollows of different stacking aren't told apart. Wavenumbers are with the slab held still, so by the reduced mass the stretch of a bond to one of its atoms is too low, by up to about half where that atom is much the lighter. The layer is held still too, so the stretch of a heavy atom's bond to one of its light atoms can be several times too low. The layer's copies are spectators, and whatever the equation names is added to them. Every structure has that same count, which stay whole on the slab but are arranged anew, and its energy is taken against the layer alone, as its own search arranged it, which needn't be the lowest way. What is added can squeeze the spectators into the rest of a small cell, which can cost more than on a wide face at this coverage. Only a metal atom that is added, bare or in a complex, may bond to spectators, and not if one of its ligands is their like. Any other bond to one counts as another species, and so as another step. Whether such a layer would form, or last at a process's temperature, isn't tested here. Each reactant and product is at its lowest found, in a cell of its own with the whole layer. But MoHCp(CO)3* was sought by landing the free molecule, so a lower form may lie behind a barrier. A path may pass through such a form, and the values still count from the given one.", "the_layer_alone_in_rev-vdW-DF2": {"copies_by_their_bonds": {"O to 3 Mo": 16, "O to 4 Mo": 4}}, "search": "The learned potential PET-MAD began 18 scans and 40 guesses with the bonds half made, tried tops in 96 further arrangements of the spectators, and refined the lowest. Another search began from a low pose of MoHCp(CO)3* that DFT had relaxed. DFT tried only the lowest few paths, and a lower one may exist. Moves between sites, of the spectators too, are taken to be faster than the step.", "known_errors": ["Against 15 barriers of small molecules on Ru, Rh, Ir and NiAl, derived from measurements (three are those of functionals that match molecular beams, one of them RPBE), the mean absolute error was 0.41 eV (46% of the mean size) in rev-vdW-DF2, 0.50 (55%) in r²SCAN+rVV10, 0.35 (39%) in optB88-vdW and 0.16 (18%) in RPBE. On average rev-vdW-DF2 put the 7 from the gas 0.56 eV (77%) too low, the 5 splittings on the surface 0.29 eV (31%) too low and the 3 recombinations 0.28 eV (22%) too high. In rev-vdW-DF2, 29 differences between them of over 0.2 eV (0.87 on average) were 58% off, and 86% had the right sign. So rev-vdW-DF2 missed our pass mark (0.2 eV and 25%, with differences under 50% off and 85% right in sign). RPBE met it. Trends between faces are barely tested. No measured case had a halogen, a precursor or a large ligand, or was on Mo or a silicide.", "In all 26 whole reactions that were checked against tabulated enthalpies (of metal halides, carbonyls and RuO₄), all four methods put the way from the gaseous precursor to the film too far uphill, by a mean 1.6 to 1.9 eV a molecule (47% to 57% of the mean size). Their spread doesn't show this error, and how it's shared among the steps is unknown.", "That check is of clean faces. Among spectators only two values were checked, water's binding among O on Ru and CO's barrier to burning among O on Rh (with 0.44 of a layer, against the measured 0.5), and the mean absolute error was 0.18 eV (20% of the mean size) in rev-vdW-DF2, 0.33 (37%) in r²SCAN+rVV10, 0.18 (21%) in optB88-vdW and 0.27 (30%) in RPBE. These are too few for a pass.", "A lower arrangement may exist. A fragment that is no step's reactant has seldom had such a start.", "Of 161 random states and tops on covered faces, a search twice as long from another seed found one lower by over 0.1 eV for 29 (18%), by 1.12 eV at most, and only a higher one for 25. It found one for 1 of the 2 that had none.", "In 14 random cases with no spin in the narrower cells, VASP's r²SCAN+rVV10 gave the saddles' heights over their two ends within 0.008 eV of this program's on average (1.0% of their mean size), and 0.04 eV at worst."], "outcome": "The top is a saddle that was converged on DFT's forces, with a negative curvature along its mode. DFT relaxations from its two sides gave the structures before and after it. Those could stop at 0.05 eV/Å, so either may be a shelf and no true minimum.", "top_above_the_reactants_eV": {"covered": {"rev-vdW-DF2": 2.76, "r²SCAN+rVV10": 2.92, "optB88-vdW": 2.61, "RPBE": 2.75, "range": "0.31 eV, 11% of their mean size (0.31 eV without RPBE)"}}, "rates": {"about": "By transition-state theory, at kT/h over the highest in free energy of the top and the two sides, with no tunnelling, diffusion or count of equivalent paths. Where two fragments meet, a constant is per site, and is to be multiplied by both coverages. The adsorbate's atoms vibrate harmonically on a rigid slab, with imaginary modes and those under 50 cm⁻¹ raised to that, which understates the entropy of what is loosely bound. They leave out the layer's own vibrations and the entropy of its arrangements. The products apart have no energy here, so no rise to them is counted.", "°C": [200, 300, 400], "forward": {"rev-vdW-DF2_zero_point_change_to_the_top_eV": 0.04, "rev-vdW-DF2_prefactor_over_the_top_at_300_°C_per_s": "1.1e+13", "log10_rate_constant_per_s": {"rev-vdW-DF2": [-16.8, -11.6, -7.9], "r²SCAN+rVV10": [-18.6, -13.0, -9.1], "optB88-vdW": [-15.2, -10.2, -6.8], "RPBE": [-16.7, -11.5, -7.8], "range": [3.4, 2.8, 2.3], "range_without_RPBE": [3.4, 2.8, 2.3]}}}, "in_rev-vdW-DF2": {"apart": {"MoHCp(CO)3*": "Mo to 4 Mo; C to 3 Mo; O to 2 Mo; C to 1 Mo; H to 3 Mo", "O*": "O to 3 Mo"}, "along_the_path": {"before": {"eV_against_the_top_on_the_structures_mesh": -1.72, "parting_Mo1–C16_Å": 2.02, "forming_C16–O19_Å": 2.58, "bonded": "Mo to 3 Mo; C to 3 Mo; O to 1 Mo; H to 2 Mo; O to 3 Mo"}, "top": {"eV_against_the_top_on_the_structures_mesh": 0.0, "parting_Mo1–C16_Å": 2.93, "forming_C16–O19_Å": 1.24, "bonded": "Mo to 3 Mo; C to 3 Mo; O to 1 Mo; H to 2 Mo; O to 2 Mo"}, "after": {"eV_against_the_top_on_the_structures_mesh": -1.22, "parting_Mo1–C16_Å": 5.01, "forming_C16–O19_Å": 1.17, "bonded": "Mo to 4 Mo; C to 3 Mo; O to 1 Mo; H to 1 Mo"}}, "at_the_top": {"bonds_to_the_slab_Å": {"Mo1–Mo(s)": [2.95, 3.02, 3.18], "C12–Mo(s)": [2.29, 2.45, 2.51], "O13–Mo(s)": [2.18], "H18–Mo(s)": [1.92, 2.09], "O19–Mo(s)": [2.27, 2.34]}, "own_bonds_Å": {"Mo1–C2": 2.32, "Mo1–C4": 2.34, "C2–C4": 1.43, "Mo1–C6": 2.37, "C4–C6": 1.42, "Mo1–C8": 2.36, "C6–C8": 1.43, "Mo1–C10": 2.33, "C2–C10": 1.43, "C8–C10": 1.43, "Mo1–C12": 2.01, "C12–O13": 1.25, "Mo1–C14": 2.01, "C14–O15": 1.15, "C16–O17": 1.18, "Mo1–H18": 1.8, "C16–O19": 1.24}, "bader_charge_e": -0.84, "bader_charges_e": {"Mo1": 1.15, "C2": -0.11, "C4": -0.11, "C6": -0.12, "C8": -0.12, "C10": -0.11, "C12": 0.22, "O13": -1.1, "C14": 0.8, "O15": -1.07, "C16": 1.83, "O17": -1.04, "O19": -1.16}, "work_function_eV": {"the_layer_alone": 6.07, "with_it": 5.3}, "wavenumbers_cm-1": "246i 47 62 71 82 100 116 128 140 150 170 204 211 235 289 330 351 364 383 408 428 454 456 487 502 514 593 597 659 819 823 838 848 865 928 930 999 1003 1050 1056 1105 1111 1114 1246 1351 1356 1410 1415 1421 1540 1947 1980 3140 3146 3154 3157 3167", "to_the_nearest_spectators_Å": ["H18–O(l) 2.23", "O19–O(l) 2.55", "C12–O(l) 2.71"]}}, "notes": ["Some of the clean face's values are from a cell of another width.", "The clean face's top is no saddle."], "doubts": ["Some of these results are doubtful; see the notes after them."], "notes_on_the_results": {"doubts": ["On PET-MAD 11 of 56 starts of MoHCp(CO)3* broke up, so it may split where it reaches the slab, as most of those starts put it in a ready hole in the layer. Its state is only the lowest that stayed whole.", "In rev-vdW-DF2 1 of 4 starts of MoHCp(CO)3* on the clean face didn't stay as they were. The lowest of those became MoCp(CO)3* + H*, 1.11 eV below the given state, which may be short-lived.", "On PET-MAD 49 of 112 starts of MoHCp(CO)3* on the clean face broke up, so it may split as it lands. Its state is only the lowest that stayed whole."]}, "run_times": ["a search for a fragment's layers with the learned potential PET-MAD (137 atoms): 3,365 s on 16 vCPUs (AMD EPYC).", "anneals by molecular dynamics, and relaxations with a learned potential, and not DFT (120 atoms): 127 s on one shared H100.", "relaxations with a learned potential, and not DFT (120 atoms): 2 s on one shared H100.", "rev-vdW-DF2 relaxation of a slab in our DFT code, 5 runs (120 atoms): 97 to 181 s each on 16 vCPUs (AMD EPYC).", "rev-vdW-DF2 single point on a slab in our DFT code, with a search for lower electronic states, 3 runs (120 atoms): 42 to 709 s each on 16 vCPUs (AMD EPYC).", "a search for a fragment's poses with the learned potential PET-MAD (118 atoms): 1,747 s on 16 vCPUs (AMD EPYC).", "a search for a step's saddles with the learned potential PET-MAD, 3 runs (119 to 139 atoms): 4,387 to 5,629 s each on 16 vCPUs (AMD EPYC, Intel Xeon).", "a search for a fragment's poses among spectators with the learned potential PET-MAD (138 atoms): 1,302 s on 16 vCPUs (AMD EPYC).", "rev-vdW-DF2 search for a saddle and its ends in our DFT code, with the learned potential PET-MAD choosing the steps, 2 runs (139 atoms): 3,865 to 13,241 s each on 16 vCPUs (AMD EPYC, Intel Xeon).", "r²SCAN+rVV10 single point on a slab in our DFT code, with a search for lower electronic states, 2 runs (120 to 139 atoms): 326 to 538 s each on 16 vCPUs (AMD EPYC, Intel Xeon).", "optB88-vdW single point on a slab in our DFT code, with a search for lower electronic states, 2 runs (120 to 139 atoms): 104 to 122 s each on 16 vCPUs (AMD EPYC).", "RPBE single point on a slab in our DFT code, with a search for lower electronic states, 2 runs (120 to 139 atoms): 114 to 205 s each on 16 vCPUs (AMD EPYC, Intel Xeon).", "a run of our DFT code that needed more memory (139 atoms): 360 s on 16 vCPUs (AMD EPYC).", "rev-vdW-DF2 single point on a slab in our DFT code, with a search for lower electronic states (139 atoms): 344 s on 32 vCPUs (AMD EPYC).", "rev-vdW-DF2 force constants of an adsorbate by finite differences in our DFT code, 4 runs (139 atoms): 985 to 2,178 s each on 16 vCPUs (AMD EPYC, Intel Xeon)."]}